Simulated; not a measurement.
{"formula": "Zr6Rh7Al16", "space_group": "Fm-3m", "property": "vacancy", "of": {"defect": "Zr vacancy", "charge": 0}, "method": {"name": "r²SCAN supercell, relaxed in a fixed cell", "program": "dft", "known_error": "In 25 pure metals the vacancy's energy was 0.3 eV from the measured one on average and up to 1.1 eV off; no alloy or metallic compound was checked, and of magnetic compounds only two oxides, whose O vacancies were 0.3 and 0.9 eV too high."}, "notes": ["It is in a ferromagnetic supercell of 58 atoms that repeats every 8.7 Å.", "In the compound the chemical potential of Zr is at most its element's, and wherever it is lower, the vacancy costs less by as much."], "caution": "The crystal's structure or ground state is in some doubt; see the notes after the results.", "values": {"formation_energy_with_its_atom_put_in_its_element_eV": 3.35, "the_same_with_no_atom_moved_eV": 3.6, "element_as": "ω-Zr (space group P6/mmm, lower in r²SCAN than its usual form)", "change_of_net_moment_muB": -1.9}, "structure": {"cell": {"a": 12.273}, "sites": [["Zr", "24e", 0.3102, 0, 0], ["Rh", "4a", 0, 0, 0], ["Rh", "24d", 0, 0.25, 0.25], ["Al", "32f", 0.1195, 0.1195, 0.1195], ["Al", "32f", 0.3355, 0.3355, 0.3355]], "relaxed_in": "r²SCAN", "starting_structure": "a calculated one from the Materials Project"}, "ground_state": {"method": "r²SCAN", "program": "dft", "energy_above_hull_meV_per_atom": 0, "magnetic_order": "ferromagnetic", "kind_of_order_is_decided_in_this_method": false}, "notes_on_the_results": {"notes": ["Relaxing moves the nearest atoms: 8 Al by up to 0.12 Å inwards; 4 Rh by under 0.01 Å; 4 Zr by 0.13 Å outwards on average.", "A learned potential (PET-OMat) gave DFT its first guess, and found no other low minimum by pushing the atoms around this vacancy.", "The remaining notes are on the crystal's structure and ground state.", "The magnetic order is undecided, since a rougher run with opposed spins, which are slight within the atomic spheres, ended near or below parallel spins and wasn't followed up. DFT often gives a metal weak moments that the real one lacks, so this one's may not be real."]}, "run_times": {"this_property": ["The learned potential PET-OMat, relaxations of a supercell with a vacancy (57 atoms, 1 defect position): 35 s on 16 vCPUs (Intel Xeon).", "r²SCAN relaxation in a fixed cell, 2 runs (25 k-points, spin-polarised, 5 steps): 1.7 min (58 atoms) and 2.5 min (57 atoms) on 16 vCPUs (AMD EPYC).", "r²SCAN single point, 3 runs (spin-polarised): from 73 s (29 atoms, 400 k-points) to 8.7 min (57 atoms, 200 k-points) on 16 vCPUs (AMD EPYC), summing to 12 min.", "r²SCAN single point (29 atoms, 50 k-points, spin-polarised): 45 s on 4 vCPUs (AMD EPYC).", "Together these used 4.5 vCPU-hours.", "Its runs, timed or not, include those on the perfect crystal, but not any shared ones behind its element's energy."]}}